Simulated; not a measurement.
{"material": "amorphous SiO₂/largely crystalline HfO₂ with an oxide layer of 50% Ce and 50% In", "family": "dipole layers between amorphous silica and largely crystalline hafnia", "design": {"dopant": "Ce", "codopant": "In", "share": 50}, "added_cations_1e14_per_cm2": {"Ce": 3.63, "In": 3.63}, "method": "Learned potentials made this structure. NEP89 quenched the two films, and PET-MAD relaxed them, and then, with every mass set to 25 u, melted the middle of the stack at 5000 K, held it at 3200 K for 4.5 ps, cooled it to 1400 K in 9 ps and then to 100 K, and relaxed it. r²SCAN at 500 eV (PAW, Γ point, dipole correction) then relaxed it for up to 12 steps, towards 0.12 eV/Å. Atoms tagged 0 stayed where the potentials put them, and those tagged 2 moved as one body. The undoped stacks' and crystalline oxides' values were calculated beforehand in the DFT code, with the same PAW files. A threshold shift is the vacuum step of a blank, which is the same stack with a layer of HfO₂, less this stack's.", "check_against_measurements": "This method missed its check: for six elements, differences between mean shifts were 0.32 V off, where 0.25 was allowed and predicting no change gives 0.44. That supports a large change's direction, and not its size. The other quantities are unchecked. No measured shift was compared for Ce. No measured shift was compared for In.", "limits": "There is no silicon channel, gate metal or fixed charge, and the layer was put at the interface by hand. The potentials have no explicit long-range electrostatics. PET-MAD's energies favour large dipoles more than r²SCAN's do, so it probably exaggerates differences between layers. The slab's free faces can set its gap. The melt's height is fixed by an assumed volume for each oxide, which the added thickness mostly repeats.", "note": "This is one small glass. Its step scatters from glass to glass by 0.6 to 1.2 V, depending on the layer, so only the mean of many is a prediction. A state's shares are as the DFT code divides it among the atoms, and another division would give other shares.", "zero_of_the_shifts": "The blank only adds HfO₂ to HfO₂, which should shift nothing, yet its vacuum step lies 0.26 ± 0.05 V from that of the stack with no layer, for an unknown cause. So the zero of these shifts is unsure by about that much, and those from the blank were mostly more negative than the measured ones.", "threshold_shift_of_all_cells_V": {"mean": -0.339, "standard_error": 0.061, "cells": 121, "mean_from_the_stack_with_no_layer": -0.083}, "r2SCAN": {"vacuum_step_hafnia_less_silica_eV": -1.427, "slab_gap_eV": 1.619, "highest_filled_state_shares": {"O": 0.95, "Si": 0.0, "Hf": 0.05, "In": 0.0, "Ce": 0.0}, "lowest_empty_state_shares": {"O": 0.04, "Si": 0.0, "Hf": 0.0, "In": 0.0, "Ce": 0.96}, "threshold_shift_V": -0.161, "largest_force_left_eV_per_angstrom": 0.157, "dopants": {"Ce": {"effective_coordination_number": 3.94, "oxygen_bond_angstrom": 2.172, "share_of_its_oxygens_on_Si": 0.47, "share_of_its_oxygens_on_Hf": 0.41}, "In": {"effective_coordination_number": 5.1, "oxygen_bond_angstrom": 2.138, "share_of_its_oxygens_on_Si": 0.29, "share_of_its_oxygens_on_Hf": 0.59}}, "Si_O_Si_bridges": 41, "oxygens_on_one_Si": 14, "O_O_bonds": 0}, "structure_from_the_learned_potentials": {"cell_angstrom": [10.5, 10.5, 29.0], "elements": "O Si O O Si O O O O O O O Si Si O O Si Si O O Si O O O O O O Si Si O Si Si O Si Si Si O Si O O O Si Si O O O O O Si Si O O Si Si O O O O O O Si O O O O Si O O O O Si O O O O Hf O O Hf O O O O O O O Hf O O O O O O Hf O O O O Hf O O O Hf Hf O O Hf Hf O O O O O O O O Hf O Hf O Hf Hf O Hf O Hf O Hf O Hf Hf O Hf O O Hf O Hf Hf O O Hf O Hf In Ce O O O Ce O O O In O O O O O O In Ce O O Ce In", "tags": "1110101000100111000001001001111110110001010111110001001000010100101100101222221122111122212121221122121111222111111212221222212121112121222112111111111111111111111111", "positions_angstrom": [[1.501, 2.893, 9.061], [3.433, 3.331, 14.557], [10.374, 1.349, 10.465], [10.174, 3.996, 5.179], [4.388, 0.897, 10.466], [6.128, 1.006, 5.657], [5.923, 1.419, 10.319], [4.032, 7.667, 8.28], [0.287, 7.834, 7.495], [8.171, 8.088, 7.844], [4.404, 9.803, 10.092], [9.475, 1.37, 5.57], [5.433, 10.312, 6.551], [3.063, 3.299, 9.131], [9.657, 9.183, 9.81], [8.459, 10.471, 11.664], [9.619, 8.668, 8.245], [2.504, 10.096, 6.813], [2.319, 4.42, 5.557], [2.261, 8.677, 6.011], [0.765, 8.012, 5.95], [6.856, 6.841, 9.934], [1.303, 0.606, 6.44], [10.314, 9.224, 5.34], [6.473, 4.887, 11.802], [5.412, 8.695, 6.234], [7.575, 3.194, 5.481], [4.17, 9.762, 16.963], [3.136, 7.335, 11.772], [3.344, 4.183, 10.47], [6.256, 6.439, 11.405], [9.169, 0.241, 10.239], [9.918, 4.028, 9.815], [4.936, 7.294, 6.976], [2.44, 4.418, 11.796], [0.434, 2.853, 10.285], [6.409, 2.52, 7.783], [6.594, 1.3, 8.844], [6.242, 6.45, 7.423], [3.743, 1.836, 9.276], [8.523, 5.543, 8.403], [7.758, 7.16, 13.931], [10.264, 0.127, 6.224], [8.139, 1.013, 9.246], [6.79, 7.719, 15.176], [2.173, 6.014, 11.991], [1.128, 3.455, 11.643], [4.694, 6.928, 11.508], [9.132, 2.937, 5.887], [0.816, 5.0, 5.811], [6.099, 10.469, 8.034], [9.018, 8.189, 14.196], [6.217, 2.586, 6.158], [9.75, 4.507, 8.277], [2.453, 2.054, 14.708], [9.269, 3.171, 7.492], [0.504, 5.069, 7.409], [4.152, 6.164, 6.1], [0.719, 6.55, 5.247], [2.564, 8.002, 10.4], [3.755, 4.588, 6.33], [3.218, 4.0, 13.123], [2.544, 9.824, 8.405], [3.454, 4.271, 7.894], [5.102, 5.757, 14.183], [7.463, 6.754, 8.416], [3.736, 1.036, 11.927], [8.138, 5.641, 14.356], [3.888, 0.28, 6.41], [4.923, 3.544, 5.832], [3.416, 8.794, 9.292], [9.679, 10.195, 7.687], [2.928, 9.896, 17.984], [2.804, 2.594, 21.801], [0.078, 2.586, 21.996], [4.208, 7.836, 22.291], [2.836, 0.837, 23.752], [8.088, 0.838, 23.752], [8.258, 8.292, 16.48], [3.776, 0.828, 20.182], [0.072, 6.082, 22.0], [8.082, 4.337, 23.767], [9.789, 4.393, 20.25], [3.794, 4.543, 20.17], [7.434, 3.204, 15.324], [6.33, 5.23, 16.807], [9.455, 4.333, 22.291], [2.832, 4.334, 23.762], [0.397, 0.831, 23.811], [1.79, 3.644, 18.329], [2.795, 6.08, 21.804], [10.305, 1.744, 17.185], [8.045, 6.08, 21.806], [8.267, 5.698, 19.547], [8.054, 2.596, 21.806], [0.078, 9.581, 21.992], [3.727, 6.097, 17.939], [5.404, 8.986, 17.708], [1.545, 2.585, 23.384], [8.084, 7.834, 23.757], [9.081, 1.512, 19.731], [5.643, 7.84, 23.821], [1.652, 5.097, 16.809], [8.434, 4.708, 16.317], [0.144, 9.924, 18.831], [6.837, 4.205, 19.949], [4.208, 4.337, 22.291], [6.796, 2.588, 23.388], [5.324, 9.585, 21.999], [10.469, 4.508, 16.014], [1.399, 10.178, 14.735], [8.347, 10.256, 16.044], [9.321, 7.402, 20.144], [3.268, 4.31, 15.829], [3.792, 8.836, 15.659], [0.393, 7.834, 23.816], [2.795, 6.526, 19.704], [5.648, 0.837, 23.814], [9.46, 7.832, 22.288], [5.641, 4.337, 23.82], [6.138, 8.863, 19.533], [4.214, 0.839, 22.287], [2.832, 7.833, 23.758], [6.792, 6.086, 23.391], [5.329, 2.589, 21.998], [10.425, 2.962, 18.957], [5.321, 6.088, 22.005], [2.074, 10.14, 19.743], [2.802, 9.584, 21.803], [10.457, 7.921, 18.641], [8.966, 0.39, 17.921], [8.739, 6.512, 17.586], [1.544, 9.581, 23.383], [10.286, 8.331, 16.597], [8.054, 9.584, 21.804], [3.171, 2.657, 19.572], [0.39, 4.332, 23.817], [9.465, 0.833, 22.286], [6.794, 9.585, 23.385], [1.372, 1.587, 19.681], [2.085, 6.665, 15.597], [1.54, 6.081, 23.388], [1.586, 8.132, 19.913], [7.093, 2.147, 19.79], [5.404, 5.013, 18.691], [1.094, 8.203, 14.652], [7.337, 1.628, 17.844], [4.888, 2.861, 18.373], [2.881, 8.355, 13.02], [4.653, 6.63, 15.838], [4.608, 0.648, 16.256], [1.134, 6.237, 18.414], [9.496, 1.395, 13.991], [6.44, 4.217, 13.727], [8.052, 9.06, 18.369], [4.973, 2.767, 14.538], [6.603, 6.878, 19.402], [4.254, 7.907, 20.151], [7.118, 7.364, 12.48], [5.856, 10.43, 13.666], [5.853, 2.309, 16.512], [3.861, 0.06, 13.88], [8.748, 3.942, 18.115], [6.408, 0.339, 20.006], [8.052, 0.043, 13.695], [0.544, 1.557, 15.262]]}, "structure_after_r2SCAN": {"cell_angstrom": [10.5, 10.5, 29.0], "elements": "O Si O O Si O O O O O O O Si Si O O Si Si O O Si O O O O O O Si Si O Si Si O Si Si Si O Si O O O Si Si O O O O O Si Si O O Si Si O O O O O O Si O O O O Si O O O O Si O O O O Hf O O Hf O O O O O O O Hf O O O O O O Hf O O O O Hf O O O Hf Hf O O Hf Hf O O O O O O O O Hf O Hf O Hf Hf O Hf O Hf O Hf O Hf Hf O Hf O O Hf O Hf Hf O O Hf O Hf In Ce O O O Ce O O O In O O O O O O In Ce O O Ce In", "tags": "1110101000100111000001001001111110110001010111110001001000010100101100101222221122111122212121221122121111222111111212221222212121112121222112111111111111111111111111", "positions_angstrom": [[1.504, 2.888, 9.036], [3.597, 3.15, 14.443], [10.392, 1.325, 10.416], [10.174, 3.996, 5.179], [4.378, 0.894, 10.418], [6.128, 1.006, 5.657], [5.902, 1.442, 10.305], [4.032, 7.667, 8.28], [0.287, 7.834, 7.495], [8.171, 8.088, 7.844], [4.403, 9.787, 10.093], [9.475, 1.37, 5.57], [5.433, 10.312, 6.551], [3.067, 3.271, 9.105], [9.64, 9.174, 9.818], [8.516, 10.526, 11.735], [9.619, 8.668, 8.245], [2.504, 10.096, 6.813], [2.319, 4.42, 5.557], [2.261, 8.677, 6.011], [0.765, 8.012, 5.95], [6.862, 6.865, 9.907], [1.303, 0.606, 6.44], [10.314, 9.224, 5.34], [6.508, 4.744, 11.592], [5.412, 8.695, 6.234], [7.575, 3.194, 5.481], [4.333, 9.638, 16.786], [3.196, 7.228, 11.687], [3.367, 4.11, 10.469], [6.288, 6.317, 11.319], [9.165, 0.228, 10.27], [9.921, 4.018, 9.812], [4.936, 7.294, 6.976], [2.447, 4.345, 11.78], [0.436, 2.831, 10.257], [6.409, 2.52, 7.783], [6.594, 1.3, 8.844], [6.242, 6.45, 7.423], [3.735, 1.798, 9.207], [8.523, 5.543, 8.403], [7.9, 6.902, 13.804], [10.264, 0.127, 6.224], [8.123, 0.989, 9.279], [6.973, 7.447, 15.083], [2.196, 5.951, 11.962], [1.126, 3.417, 11.622], [4.727, 6.789, 11.42], [9.132, 2.937, 5.887], [0.816, 5.0, 5.811], [6.099, 10.469, 8.034], [9.269, 7.747, 14.105], [6.217, 2.586, 6.158], [9.75, 4.507, 8.277], [2.69, 1.828, 14.619], [9.269, 3.171, 7.492], [0.504, 5.069, 7.409], [4.152, 6.164, 6.1], [0.719, 6.55, 5.247], [2.58, 7.956, 10.374], [3.755, 4.588, 6.33], [3.201, 3.935, 13.123], [2.544, 9.824, 8.405], [3.454, 4.271, 7.894], [5.224, 5.551, 14.071], [7.463, 6.754, 8.416], [3.744, 1.05, 11.883], [8.197, 5.331, 14.151], [3.888, 0.28, 6.41], [4.923, 3.544, 5.832], [3.414, 8.79, 9.279], [9.679, 10.195, 7.687], [3.086, 9.788, 17.792], [2.998, 2.399, 21.596], [0.272, 2.39, 21.791], [4.402, 7.64, 22.086], [3.03, 0.642, 23.547], [8.282, 0.642, 23.548], [8.577, 8.046, 16.19], [3.993, 0.609, 20.004], [0.266, 5.887, 21.795], [8.276, 4.141, 23.562], [10.014, 4.2, 20.054], [4.004, 4.347, 19.962], [7.712, 2.742, 14.852], [6.536, 4.422, 16.567], [9.649, 4.137, 22.086], [3.026, 4.139, 23.557], [0.592, 0.636, 23.606], [1.991, 3.41, 18.153], [2.99, 5.885, 21.599], [10.499, 1.485, 17.087], [8.24, 5.885, 21.601], [8.545, 5.418, 19.183], [8.249, 2.401, 21.601], [0.273, 9.385, 21.787], [4.011, 5.9, 17.74], [5.514, 8.742, 17.476], [1.74, 2.39, 23.179], [8.279, 7.638, 23.552], [9.218, 1.314, 19.55], [5.838, 7.645, 23.616], [1.822, 4.83, 16.605], [8.694, 4.309, 15.991], [0.32, 9.718, 18.695], [7.152, 3.979, 19.685], [4.402, 4.141, 22.086], [6.991, 2.393, 23.183], [5.519, 9.39, 21.794], [10.747, 4.118, 15.659], [1.525, 9.983, 14.609], [8.728, 10.065, 15.812], [9.524, 7.13, 19.856], [3.515, 4.034, 15.794], [3.9, 8.714, 15.492], [0.588, 7.638, 23.611], [3.037, 6.29, 19.487], [5.842, 0.641, 23.609], [9.654, 7.636, 22.083], [5.835, 4.141, 23.615], [6.34, 8.543, 19.237], [4.408, 0.643, 22.082], [3.027, 7.638, 23.554], [6.986, 5.89, 23.186], [5.523, 2.394, 21.793], [10.623, 2.695, 18.85], [5.516, 5.893, 21.8], [2.274, 9.947, 19.585], [2.997, 9.388, 21.598], [10.735, 7.741, 18.47], [9.101, 0.162, 17.78], [8.847, 6.161, 17.106], [1.739, 9.386, 23.178], [10.625, 8.03, 16.423], [8.249, 9.388, 21.599], [3.362, 2.444, 19.417], [0.585, 4.137, 23.612], [9.659, 0.637, 22.081], [6.989, 9.39, 23.18], [1.577, 1.357, 19.558], [2.352, 6.409, 15.424], [1.735, 5.885, 23.183], [1.846, 7.92, 19.7], [7.163, 1.899, 19.561], [5.644, 4.75, 18.478], [1.28, 8.012, 14.492], [7.553, 1.502, 17.602], [5.185, 2.535, 18.406], [3.051, 8.235, 12.958], [4.751, 6.531, 15.651], [4.828, 0.52, 16.114], [1.376, 6.009, 18.197], [9.91, 1.472, 13.732], [6.557, 4.01, 13.486], [8.289, 8.768, 18.072], [5.127, 2.6, 14.297], [6.834, 6.574, 18.989], [4.5, 7.668, 19.939], [7.168, 7.169, 12.419], [6.023, 10.363, 13.561], [6.016, 2.274, 16.35], [4.036, -0.049, 13.746], [9.142, 3.768, 17.845], [6.697, -0.012, 19.659], [8.155, 0.537, 13.74], [0.776, 1.397, 15.195]]}, "run_times": ["melt and quench of 2 cells with the learned potential PET-MAD, 64 runs (166 atoms): 2,064 to 6,425 s each on 4 vCPUs (AMD EPYC, Intel Xeon).", "r²SCAN relaxation, 127 runs (166 atoms): 439 to 4,465 s each on 16 vCPUs (AMD EPYC, Intel Xeon).", "HSE06 single point, 4 runs (166 atoms): 802 to 1,595 s each on 16 vCPUs (AMD EPYC, Intel Xeon).", "r²SCAN relaxation, with no result as it passed its time limit: 21,604 s on 16 vCPUs (AMD EPYC)."]}